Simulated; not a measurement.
{"formula": "PuO(PO4)", "space_group": "Pnma", "property": "altermagnetism and spin splitting", "method": {"name": "r²SCAN+U (U = 1 eV on Pu)", "program": "dft", "known_error": "Its classing of a given order agreed with a second analysis for all 137 antiferromagnets in our tests, so it is as sure as the calculated order and structure."}, "notes": ["The values leave out spin–orbit coupling.", "The remaining notes are on the crystal's structure and ground state.", "The moments on plutonium are the spins alone, without the orbital moment, which opposes the spin and is usually as large or larger. The real moments on plutonium, and their order, may be quite different, or they may vanish.", "With spin–orbit coupling a gap in r²SCAN+U is usually too narrow, so it needn't be nearer the real one than the gap without.", "r²SCAN+U can choose the wrong magnetic order, or give one to a crystal that really has none."], "caution": "The crystal's structure or ground state is in some doubt; see the notes after the results.", "values": {"is_altermagnet": false, "largest_spin_moment_within_a_sphere_μB": 2.72, "best_other_order_less_best_altermagnet_meV_per_magnetic_atom": -1.1}, "structure": {"cell": {"a": 7.872, "b": 6.853, "c": 7.524}, "sites": [["Pu", "4c", 0.1214, 0.25, 0.2536], ["P", "4c", 0.3762, 0.25, 0.6411], ["O", "4c", 0.0359, 0.25, 0.9792], ["O", "4c", 0.2138, 0.25, 0.5271], ["O", "4c", 0.3695, 0.25, 0.1778], ["O", "8d", 0.1208, 0.5688, 0.2601]], "relaxed_in": "r²SCAN+U (U = 1 eV on Pu)", "starting_structure": "a calculated one from the Alexandria database"}, "ground_state": {"method": "r²SCAN+U", "program": "dft", "energy_above_hull_meV_per_atom": 112, "magnetic_order": "antiferromagnetic"}, "notes_on_the_results": {"notes": ["In the calculated order, spins are opposed in all of the Pu–Pu pairs at 3.94 Å and in half at 5.40 Å. The real crystal's pattern can be another.", "It isn't an altermagnet, since a translation takes one spin's atoms to the other's, which makes the two spins' bands the same at every k-point. Of the orders that were searched, the best altermagnet lies 1.1 meV per Pu higher. That compares the best order of each sort on the structure and k-points of the search's rougher runs, and so leaves out what each gains by relaxing.", "The remaining notes are on the crystal's structure and ground state.", "The crystal lies 112 meV per atom above another structure of this formula, one built by analogy with a form of UPO₅, in space group P-1.", "The ground state's band edges weren't searched for again with spin–orbit coupling, so its gap with that may be too wide."]}}